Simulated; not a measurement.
{"material": "Ir(001) on MoB₂(01−12) (rhombohedral MoB₂ structure)", "family": "metal films on borides", "design": {"metal": "Ir(001)", "substrate": "MoB2(01-12)"}, "interface": "Ir(001) on MoB₂(01−12) (rhombohedral MoB₂ structure)", "metal_structure": "fcc", "model": "A clean film on a clean face, at 0 K. It is strained to a common cell with at least six of its atoms to a layer, and never to a smaller one or a multiple of that, even where the two lattices match, so it usually meets the face at many different sites. The work of adhesion is the work to part them, or twice the metal's surface energy if that is less. The contact angle follows from it by the Young–Dupré equation.", "method": "r²SCAN+rVV10 with PAW at 450 eV, in the DFT code. The learned potential PET-MAD searched for the face's reconstruction and the film's placing, and DFT relaxed the lowest that it found, with the ceramic's lower half held and the film's outer layers rigid. There is no dipole correction. Each material's crystal and surface energy, and an insulator's band edges, were calculated once beforehand, and aren't among this design's timed runs.", "check_against_measurements": {"summary": "The work of adhesion was compared with published wetting, mostly read at second hand (Samsonov 1973, Passerone 2006 and 2007, and others). Nearly all is of liquid drops, whose works were divided by 0.78, the median ratio of the liquids' measured tensions to the calculated surface energies. On 18 pairs, changes were 1.21 J/m² off, against 1.36 for predicting none. All 18 were calculated to wet fully, though 13 were measured at over 90°, perhaps on oxidised faces. Each value is then twice the metal's surface energy, whatever the substrate. With one disputed pair, Cu on TiB₂, the method is no better than predicting no change. The height is unchecked. Those pairs are all on TiB₂, ZrB₂ and HfB₂, so the other borides are unchecked, as are films of Sb, Bi and compounds.", "properties": {"work of adhesion": {"bar": "missed, with an error in a change of 1.21 J/m² where at most 0.45 was allowed, and 55% of signs right where 80% were needed", "least_change_taken_as_resolved": "1.3 J/m²"}}}, "work_of_adhesion_J_per_m2": 5.15, "work_to_part_J_per_m2": 5.15, "work_to_part_before_sides_relax_J_per_m2": 6.65, "work_to_part_by_PET_MAD_J_per_m2": 4.12, "given_back_as_sides_relax_J_per_m2": {"film": 1.01, "ceramic": 0.5}, "contact_angle_degrees": 63, "metal_surface_energy_J_per_m2": 3.55, "ceramic_surface_energy_mean_of_both_faces_J_per_m2": 3.27, "first_layer_above_highest_ceramic_atom_angstrom": 1.73, "first_layer_to_nearest_ceramic_atom": {"Ir–Mo": {"least_angstrom": 2.49, "mean_angstrom": 2.77, "film_atoms": 6, "film_atoms_near_the_least": 3, "near_means_within_angstrom": 0.35}, "Ir–B": {"least_angstrom": 2.16, "mean_angstrom": 2.4, "film_atoms": 6, "film_atoms_near_the_least": 5, "near_means_within_angstrom": 0.35}}, "in_the_top_angstrom_of_a_cell_of_the_bare_face": "1 Mo and 4 B", "area_angstrom2": 43.1, "film_principal_strains": [0.0312, -0.052], "angle_as_laid_between_film_shortest_in_plane_bond_and_face_shortest_repeat_degrees": 25.5, "k_mesh": [5, 4, 1], "crystals": ["MoB₂ is indexed in R-3m, with a = 3.010 Å, c = 20.848 Å, as DFT relaxed it. It started from the Materials Project's entry mp-2331, which PET-MAD relaxed first."], "structure_relaxed_by_PET_MAD": {"cell_angstrom": [[-6.019, 0.0, 0.0], [-3.01, -7.163, 0.0], [0.0, 0.0, 27.701]], "elements": ["Mo", "Mo", "B", "B", "B", "B", "B", "B", "B", "B", "Mo", "Mo", "Mo", "Mo", "B", "B", "B", "B", "B", "B", "B", "B", "Mo", "Mo", "Mo", "Mo", "B", "B", "B", "B", "B", "B", "B", "B", "Mo", "Mo", "Mo", "Mo", "B", "B", "B", "B", "B", "B", "B", "B", "Mo", "Mo", "Ir", "Ir", "Ir", "Ir", "Ir", "Ir", "Ir", "Ir", "Ir", "Ir", "Ir", "Ir", "Ir", "Ir", "Ir", "Ir", "Ir", "Ir", "Ir", "Ir", "Ir", "Ir", "Ir", "Ir"], "positions_angstrom": [[-4.514, -0.829, 5.5], [-1.504, -0.829, 5.5], [-6.019, -6.338, 5.688], [-3.009, -6.338, 5.688], [-4.514, -2.953, 6.178], [-1.504, -2.953, 6.178], [-6.018, -2.216, 6.463], [-3.009, -2.216, 6.463], [-4.514, -5.964, 6.361], [-7.524, -5.964, 6.361], [-6.019, -4.379, 7.095], [-3.009, -4.379, 7.095], [-6.019, -0.249, 7.822], [-3.009, -0.249, 7.822], [-4.514, -5.731, 8.251], [-7.524, -5.731, 8.251], [-6.019, -2.383, 8.394], [-3.009, -2.383, 8.394], [-4.514, -1.586, 9.05], [-1.505, -1.586, 9.05], [-6.019, -5.473, 9.107], [-3.009, -5.473, 9.107], [-4.514, -3.739, 9.582], [-7.524, -3.739, 9.582], [-4.515, -6.775, 10.386], [-7.524, -6.785, 10.37], [-6.026, -5.068, 10.828], [-3.006, -5.068, 10.832], [-4.512, -1.784, 10.898], [-1.507, -1.781, 10.894], [-6.017, -0.948, 11.575], [-3.011, -0.945, 11.591], [-4.516, -4.812, 11.68], [-7.522, -4.824, 11.694], [-6.022, -3.107, 12.126], [-3.005, -3.108, 12.143], [-6.02, -6.15, 12.87], [-3.02, -6.158, 12.866], [-4.52, -4.443, 13.402], [-7.512, -4.537, 13.464], [-6.017, -1.131, 13.406], [-2.988, -1.112, 13.442], [-4.507, -0.292, 14.083], [-1.474, -0.331, 14.16], [-6.017, -4.261, 14.361], [-2.994, -4.324, 14.352], [-4.518, -2.436, 14.463], [-1.543, -2.548, 14.519], [-3.226, -2.148, 16.618], [-0.848, -0.873, 16.413], [-4.405, 0.123, 16.246], [-4.535, -5.638, 15.263], [-2.269, -4.55, 16.458], [-5.853, -3.448, 16.468], [-5.094, -1.556, 18.359], [-2.527, -0.353, 18.35], [-0.018, 0.849, 18.333], [-6.53, -5.197, 18.322], [-4.02, -3.957, 18.377], [-1.475, -2.77, 18.415], [-3.276, -2.161, 20.284], [-0.768, -0.967, 20.284], [-4.279, 0.226, 20.284], [-4.781, -5.743, 20.284], [-2.273, -4.549, 20.284], [-5.784, -3.355, 20.284], [-5.032, -1.564, 22.201], [-2.524, -0.37, 22.201], [-0.016, 0.823, 22.201], [-6.536, -5.146, 22.201], [-4.028, -3.952, 22.201], [-1.52, -2.758, 22.201]]}, "structure_relaxed_by_DFT": {"cell_angstrom": [[-6.019, 0.0, 0.0], [-3.01, -7.163, 0.0], [0.0, 0.0, 27.701]], "elements": ["Mo", "Mo", "B", "B", "B", "B", "B", "B", "B", "B", "Mo", "Mo", "Mo", "Mo", "B", "B", "B", "B", "B", "B", "B", "B", "Mo", "Mo", "Mo", "Mo", "B", "B", "B", "B", "B", "B", "B", "B", "Mo", "Mo", "Mo", "Mo", "B", "B", "B", "B", "B", "B", "B", "B", "Mo", "Mo", "Ir", "Ir", "Ir", "Ir", "Ir", "Ir", "Ir", "Ir", "Ir", "Ir", "Ir", "Ir", "Ir", "Ir", "Ir", "Ir", "Ir", "Ir", "Ir", "Ir", "Ir", "Ir", "Ir", "Ir"], "positions_angstrom": [[-4.514, -0.829, 5.5], [-1.504, -0.829, 5.5], [-6.019, -6.338, 5.688], [-3.009, -6.338, 5.688], [-4.514, -2.953, 6.178], [-1.504, -2.953, 6.178], [-6.018, -2.216, 6.463], [-3.009, -2.216, 6.463], [-4.514, -5.964, 6.361], [-7.524, -5.964, 6.361], [-6.019, -4.379, 7.095], [-3.009, -4.379, 7.095], [-6.019, -0.249, 7.822], [-3.009, -0.249, 7.822], [-4.514, -5.731, 8.251], [-7.524, -5.731, 8.251], [-6.019, -2.383, 8.394], [-3.009, -2.383, 8.394], [-4.514, -1.586, 9.05], [-1.505, -1.586, 9.05], [-6.019, -5.473, 9.107], [-3.009, -5.473, 9.107], [-4.514, -3.739, 9.582], [-7.524, -3.739, 9.582], [-4.513, -6.778, 10.389], [-7.523, -6.792, 10.386], [-6.018, -5.062, 10.817], [-3.005, -5.065, 10.821], [-4.512, -1.774, 10.885], [-1.505, -1.772, 10.887], [-6.016, -0.972, 11.556], [-3.009, -0.966, 11.567], [-4.514, -4.8, 11.677], [-7.518, -4.823, 11.683], [-6.017, -3.106, 12.123], [-3.01, -3.112, 12.132], [-6.013, -6.139, 12.855], [-3.012, -6.148, 12.857], [-4.508, -4.445, 13.411], [-7.502, -4.502, 13.441], [-6.022, -1.142, 13.379], [-2.981, -1.118, 13.395], [-4.517, -0.314, 14.058], [-1.49, -0.335, 14.114], [-6.011, -4.28, 14.39], [-2.968, -4.337, 14.361], [-4.501, -2.436, 14.442], [-1.536, -2.536, 14.511], [-3.313, -2.119, 16.613], [-0.925, -0.876, 16.445], [-4.52, 0.125, 16.174], [-4.489, -5.65, 15.256], [-2.325, -4.518, 16.486], [-5.873, -3.457, 16.446], [-5.149, -1.514, 18.337], [-2.587, -0.321, 18.343], [-0.081, 0.876, 18.32], [-6.588, -5.169, 18.321], [-4.086, -3.928, 18.372], [-1.549, -2.745, 18.37], [-3.342, -2.135, 20.276], [-0.834, -0.941, 20.276], [-4.346, 0.253, 20.276], [-4.847, -5.717, 20.276], [-2.339, -4.523, 20.276], [-5.85, -3.329, 20.276], [-5.098, -1.538, 22.193], [-2.59, -0.344, 22.193], [-0.082, 0.85, 22.193], [-6.603, -5.12, 22.193], [-4.095, -3.926, 22.193], [-1.587, -2.732, 22.193]]}, "run_times": ["search of a film's placings with PET-MAD (72 atoms): 50 s on 16 vCPUs (AMD EPYC).", "r²SCAN+rVV10 relaxation of a slab, 5 runs (24 to 72 atoms): 96 to 516 s each on 16 vCPUs (Intel Xeon)."]}